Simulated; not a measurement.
{"material": "Tl(0001) on TaN-ended Ta₂N(−12−11) (ε-Fe₂N structure)", "family": "metal films on conducting carbides and nitrides", "design": {"metal": "Tl(0001)", "substrate": "Ta2N(-12-11):TaN"}, "interface": "Tl(0001) on TaN-ended Ta₂N(−12−11) (ε-Fe₂N structure)", "metal_structure": "hcp", "model": "A clean film on a clean face, at 0 K. It is strained to a common cell with at least six of its atoms to a layer, and never to a smaller one or a multiple of that, even where the two lattices match, so it usually meets the face at many different sites. The work of adhesion is the work to part them, or twice the metal's surface energy if that is less. The contact angle follows from it by the Young–Dupré equation.", "method": "r²SCAN+rVV10 with PAW at 450 eV, in the DFT code. The learned potential PET-MAD searched for the face's reconstruction and the film's placing, and DFT relaxed the lowest that it found, with the ceramic's lower half held and the film's outer layers rigid. There is no dipole correction. Each material's crystal and surface energy, and an insulator's band edges, were calculated once beforehand, and aren't among this design's timed runs.", "check_against_measurements": {"summary": "The work of adhesion was compared with published wetting, mostly read at second hand (Samsonov 1980, Xiao 1996, Nicholas 1998, Frage 2002, and others). Nearly all is of liquid drops, whose works were divided by 0.78, the median ratio of the liquids' measured tensions to the calculated surface energies. Only six pairs on these crystals were scored, too few for a verdict. Changes between Ag, Cu, Co and Ni on TiN were 0.89 J/m² off, against 1.68 for predicting none. The one change of substrate was 2.7 J/m² off, against a single doubtful angle for Co on ZrN, so the least change is supported only for a change of metal. On TiN and TiC, Ag, Cu, Co and Sn came out 0.5 to 1.2 J/m² too high. Pairs that reacted in the laboratory or were disputed were left out, though some are allowed here, such as Co on TiC. The angle was not scored, and the height is unchecked. Those six are all on the rock salt structure. Two that were found later, Cu on Mo₂C and Ag on Ti₂SnC, were missed by 0.1 and 0.2 J/m². The second was calculated to wet fully, so its value is just twice silver's surface energy. The other structures are unchecked, as are films of Sb, Bi and compounds.", "properties": {"work of adhesion": {"bar": "missed, with an error in a change of 1.30 J/m² where at most 0.45 was allowed, on 4 independent changes where 8 were needed", "least_change_taken_as_resolved": "1.5 J/m²"}}}, "warnings": ["This face's ending names its highest atoms, or an ionic crystal's highest cation, which needn't make up its whole outer plane.", "To fit the cell, the film is strained by over 7% in one direction, far more than a thick film would hold. The work to part is that strained film's, while the metal's surface energy, which sets the contact angle and caps the work of adhesion, is the unstrained one."], "work_of_adhesion_J_per_m2": 0.94, "work_to_part_J_per_m2": 1.72, "work_to_part_before_sides_relax_J_per_m2": 2.0, "work_to_part_by_PET_MAD_J_per_m2": 1.49, "given_back_as_sides_relax_J_per_m2": {"film": 0.15, "ceramic": 0.13}, "contact_angle_degrees": 0, "metal_surface_energy_J_per_m2": 0.47, "ceramic_surface_energy_mean_of_both_faces_J_per_m2": 2.78, "first_layer_above_highest_ceramic_atom_angstrom": 2.46, "first_layer_to_nearest_ceramic_atom": {"Tl–Ta": {"least_angstrom": 2.92, "mean_angstrom": 3.11, "film_atoms": 10, "film_atoms_near_the_least": 8, "near_means_within_angstrom": 0.35}, "Tl–N": {"least_angstrom": 2.91, "mean_angstrom": 3.39, "film_atoms": 10, "film_atoms_near_the_least": 4, "near_means_within_angstrom": 0.35}}, "in_the_top_angstrom_of_a_cell_of_the_bare_face": "2 N and 6 Ta", "area_angstrom2": 102.1, "film_principal_strains": [0.0458, -0.0738], "angle_as_laid_between_film_shortest_in_plane_bond_and_face_shortest_repeat_degrees": 0.0, "k_mesh": [4, 2, 1], "crystals": ["Ta₂N is indexed in P-31m, with a = 5.279 Å, c = 4.921 Å, as DFT relaxed it. It started from the Materials Project's entry mp-1079438, which PET-MAD relaxed first."], "structure_relaxed_by_PET_MAD": {"cell_angstrom": [[7.217, 0.0, 0.0], [-2.849, 14.149, 0.0], [0.0, 0.0, 30.228]], "elements": ["Ta", "Ta", "Ta", "Ta", "Ta", "Ta", "N", "N", "N", "N", "Ta", "Ta", "Ta", "Ta", "Ta", "Ta", "N", "N", "Ta", "Ta", "Ta", "Ta", "Ta", "Ta", "N", "N", "N", "N", "Ta", "Ta", "Ta", "Ta", "Ta", "Ta", "N", "N", "Ta", "Ta", "Ta", "Ta", "Ta", "Ta", "N", "N", "N", "N", "Ta", "Ta", "Ta", "Ta", "Ta", "Ta", "N", "N", "Ta", "Ta", "Ta", "Ta", "Ta", "Ta", "N", "N", "N", "N", "Ta", "Ta", "Ta", "Ta", "Ta", "Ta", "N", "N", "Tl", "Tl", "Tl", "Tl", "Tl", "Tl", "Tl", "Tl", "Tl", "Tl", "Tl", "Tl", "Tl", "Tl", "Tl", "Tl", "Tl", "Tl", "Tl", "Tl", "Tl", "Tl", "Tl", "Tl", "Tl", "Tl", "Tl", "Tl", "Tl", "Tl", "Tl", "Tl", "Tl", "Tl", "Tl", "Tl", "Tl", "Tl", "Tl", "Tl"], "positions_angstrom": [[-0.896, 12.54, 13.558], [0.526, 5.467, 13.559], [4.379, 10.26, 13.607], [5.832, 3.192, 13.602], [2.38, 7.801, 13.62], [3.817, 0.705, 13.583], [4.21, 12.352, 13.482], [5.625, 5.272, 13.503], [0.297, 7.584, 13.509], [1.74, 0.516, 13.5], [0.036, 9.736, 13.308], [1.495, 2.677, 13.286], [2.049, 12.213, 13.271], [3.476, 5.102, 13.301], [5.42, 7.372, 13.212], [6.874, 0.308, 13.196], [3.894, 8.616, 12.341], [5.342, 1.549, 12.344], [2.398, 9.842, 11.359], [3.84, 2.772, 11.356], [4.32, 12.203, 11.28], [5.742, 5.135, 11.286], [0.469, 7.507, 11.292], [1.898, 0.432, 11.28], [0.26, 9.647, 11.174], [1.698, 2.575, 11.167], [2.182, 11.984, 11.154], [3.605, 4.911, 11.174], [2.007, 14.142, 10.949], [3.422, 7.06, 10.957], [-1.88, 9.396, 10.959], [-0.446, 2.326, 10.949], [0.049, 11.775, 10.962], [1.475, 4.704, 10.964], [-1.421, 12.981, 9.957], [0.004, 5.908, 9.96], [5.746, 7.113, 8.975], [7.17, 0.038, 8.975], [0.46, 9.472, 8.974], [1.884, 2.397, 8.974], [2.39, 11.829, 8.974], [3.814, 4.754, 8.974], [2.184, 13.968, 8.788], [3.608, 6.893, 8.788], [-1.678, 9.251, 8.788], [-0.253, 2.177, 8.788], [-1.838, 11.378, 8.619], [-0.414, 4.303, 8.619], [0.067, 13.706, 8.619], [1.492, 6.631, 8.619], [3.411, 9.024, 8.574], [4.836, 1.95, 8.574], [1.892, 10.266, 7.622], [3.317, 3.191, 7.622], [0.38, 11.506, 6.736], [1.805, 4.431, 6.736], [2.372, 13.814, 6.606], [3.796, 6.739, 6.606], [-1.487, 9.098, 6.606], [-0.062, 2.023, 6.606], [-1.685, 11.241, 6.297], [-0.261, 4.166, 6.297], [0.232, 13.583, 6.298], [1.656, 6.509, 6.298], [1.37, 8.58, 6.499], [2.795, 1.505, 6.499], [3.445, 11.113, 6.504], [4.869, 4.039, 6.504], [-1.95, 13.413, 6.347], [-0.525, 6.339, 6.347], [5.266, 7.505, 5.5], [6.69, 0.43, 5.5], [6.572, 19.488, 16.22], [7.286, 13.576, 16.396], [8.232, 16.747, 15.849], [2.904, 19.348, 16.419], [7.504, 7.995, 16.399], [9.21, 10.55, 15.723], [3.324, 13.686, 16.155], [4.728, 16.613, 16.104], [4.117, 8.055, 16.073], [5.767, 10.838, 16.221], [4.681, 19.01, 19.175], [5.038, 13.354, 19.109], [6.632, 16.156, 18.764], [8.192, 18.977, 19.124], [5.397, 7.748, 19.104], [7.122, 10.554, 19.064], [8.704, 13.389, 19.236], [2.97, 16.218, 18.871], [9.14, 7.707, 19.194], [3.363, 10.578, 18.654], [6.3, 18.202, 21.97], [6.718, 12.542, 21.97], [8.314, 15.372, 21.97], [2.692, 18.202, 21.97], [7.136, 6.882, 21.97], [8.731, 9.712, 21.97], [3.11, 12.542, 21.97], [4.705, 15.372, 21.97], [3.528, 6.882, 21.97], [5.123, 9.712, 21.97], [4.566, 17.259, 24.728], [4.984, 11.599, 24.728], [6.579, 14.429, 24.728], [8.174, 17.259, 24.728], [5.402, 5.939, 24.728], [6.997, 8.769, 24.728], [8.592, 11.599, 24.728], [2.971, 14.429, 24.728], [9.01, 5.939, 24.728], [3.388, 8.769, 24.728]]}, "structure_relaxed_by_DFT": {"cell_angstrom": [[7.217, 0.0, 0.0], [-2.849, 14.149, 0.0], [0.0, 0.0, 30.228]], "elements": ["Ta", "Ta", "Ta", "Ta", "Ta", "Ta", "N", "N", "N", "N", "Ta", "Ta", "Ta", "Ta", "Ta", "Ta", "N", "N", "Ta", "Ta", "Ta", "Ta", "Ta", "Ta", "N", "N", "N", "N", "Ta", "Ta", "Ta", "Ta", "Ta", "Ta", "N", "N", "Ta", "Ta", "Ta", "Ta", "Ta", "Ta", "N", "N", "N", "N", "Ta", "Ta", "Ta", "Ta", "Ta", "Ta", "N", "N", "Ta", "Ta", "Ta", "Ta", "Ta", "Ta", "N", "N", "N", "N", "Ta", "Ta", "Ta", "Ta", "Ta", "Ta", "N", "N", "Tl", "Tl", "Tl", "Tl", "Tl", "Tl", "Tl", "Tl", "Tl", "Tl", "Tl", "Tl", "Tl", "Tl", "Tl", "Tl", "Tl", "Tl", "Tl", "Tl", "Tl", "Tl", "Tl", "Tl", "Tl", "Tl", "Tl", "Tl", "Tl", "Tl", "Tl", "Tl", "Tl", "Tl", "Tl", "Tl", "Tl", "Tl", "Tl", "Tl"], "positions_angstrom": [[-0.924, 12.548, 13.505], [0.495, 5.466, 13.489], [4.366, 10.258, 13.598], [5.824, 3.186, 13.575], [2.364, 7.784, 13.593], [3.816, 0.683, 13.555], [4.176, 12.348, 13.464], [5.576, 5.274, 13.483], [0.272, 7.603, 13.493], [1.725, 0.544, 13.481], [0.031, 9.724, 13.26], [1.499, 2.673, 13.25], [2.054, 12.214, 13.236], [3.461, 5.096, 13.24], [5.413, 7.363, 13.177], [6.871, 0.316, 13.204], [3.877, 8.62, 12.36], [5.328, 1.548, 12.356], [2.399, 9.84, 11.324], [3.838, 2.764, 11.314], [4.325, 12.214, 11.266], [5.739, 5.139, 11.264], [0.446, 7.498, 11.27], [1.883, 0.425, 11.265], [0.264, 9.648, 11.173], [1.704, 2.571, 11.163], [2.182, 11.973, 11.16], [3.598, 4.896, 11.163], [1.99, 14.144, 10.937], [3.395, 7.067, 10.944], [-1.897, 9.424, 10.949], [-0.453, 2.335, 10.946], [0.062, 11.767, 10.927], [1.481, 4.692, 10.918], [-1.411, 12.97, 9.954], [0.009, 5.898, 9.956], [5.746, 7.113, 8.975], [7.17, 0.038, 8.975], [0.46, 9.472, 8.974], [1.884, 2.397, 8.974], [2.39, 11.829, 8.974], [3.814, 4.754, 8.974], [2.184, 13.968, 8.788], [3.608, 6.893, 8.788], [-1.678, 9.251, 8.788], [-0.253, 2.177, 8.788], [-1.838, 11.378, 8.619], [-0.414, 4.303, 8.619], [0.067, 13.706, 8.619], [1.492, 6.631, 8.619], [3.411, 9.024, 8.574], [4.836, 1.95, 8.574], [1.892, 10.266, 7.622], [3.317, 3.191, 7.622], [0.38, 11.506, 6.736], [1.805, 4.431, 6.736], [2.372, 13.814, 6.606], [3.796, 6.739, 6.606], [-1.487, 9.098, 6.606], [-0.062, 2.023, 6.606], [-1.685, 11.241, 6.297], [-0.261, 4.166, 6.297], [0.232, 13.583, 6.298], [1.656, 6.509, 6.298], [1.37, 8.58, 6.499], [2.795, 1.505, 6.499], [3.445, 11.113, 6.504], [4.869, 4.039, 6.504], [-1.95, 13.413, 6.347], [-0.525, 6.339, 6.347], [5.266, 7.505, 5.5], [6.69, 0.43, 5.5], [6.502, 19.474, 16.043], [7.269, 13.586, 16.271], [8.086, 16.843, 15.692], [2.889, 19.325, 16.382], [7.54, 7.938, 16.461], [9.169, 10.432, 15.551], [3.229, 13.605, 16.049], [4.651, 16.529, 16.031], [4.147, 8.042, 15.988], [5.879, 10.814, 16.104], [4.71, 19.056, 19.025], [5.105, 13.375, 18.892], [6.638, 16.221, 18.68], [8.211, 19.05, 19.008], [5.476, 7.809, 19.024], [7.248, 10.584, 18.935], [8.777, 13.412, 19.018], [2.939, 16.271, 18.8], [9.272, 7.733, 19.09], [3.459, 10.6, 18.446], [6.284, 18.198, 21.759], [6.702, 12.538, 21.759], [8.297, 15.368, 21.759], [2.675, 18.198, 21.759], [7.119, 6.879, 21.759], [8.715, 9.708, 21.759], [3.093, 12.538, 21.759], [4.688, 15.368, 21.759], [3.511, 6.879, 21.759], [5.106, 9.708, 21.759], [4.549, 17.255, 24.517], [4.967, 11.595, 24.517], [6.562, 14.425, 24.517], [8.158, 17.255, 24.517], [5.385, 5.935, 24.517], [6.98, 8.765, 24.517], [8.575, 11.595, 24.517], [2.954, 14.425, 24.517], [8.993, 5.935, 24.517], [3.372, 8.765, 24.517]]}, "work_of_adhesion_is_capped": "The calculated work to part is larger than the metal's own work of cohesion, so the work of adhesion is the latter. The work to part is the interface's, and a margin of under about 0.1 J/m² doesn't settle which would break first.", "notes_on_the_results": {"warnings": ["Relaxed from where they part, the two sides would give 1.79 J/m². The work to part is less, since a side lies lower when it's relaxed as it was first made."]}, "run_times": ["search of a film's placings with PET-MAD (112 atoms): 107 s on 16 vCPUs (AMD EPYC).", "r²SCAN+rVV10 relaxation of a slab, 5 runs (40 to 112 atoms): 75 to 245 s each on 16 vCPUs (AMD EPYC, Intel Xeon)."]}